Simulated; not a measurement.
{"material": "amorphous SiO₂/largely crystalline HfO₂ with an oxide layer of Ho", "family": "dipole layers between amorphous silica and largely crystalline hafnia", "design": {"dopant": "Ho", "codopant": null, "share": 50}, "added_cations_1e14_per_cm2": {"Ho": 7.26}, "method": "Learned potentials made this structure. NEP89 quenched the two films, and PET-MAD relaxed them, and then, with every mass set to 25 u, melted the middle of the stack at 5000 K, held it at 3200 K for 4.5 ps, cooled it to 1400 K in 9 ps and then to 100 K, and relaxed it. r²SCAN in our DFT code at 500 eV (PAW, Γ point, dipole correction) then relaxed it for up to 12 steps, towards 0.12 eV/Å. Atoms tagged 0 stayed where the potentials put them, and those tagged 2 moved as one body. The undoped stacks' and crystalline oxides' values were calculated beforehand in our DFT code, with the same PAW files. A threshold shift is the vacuum step of a blank, which is the same stack with a layer of HfO₂, less this stack's. The learned potential is poor for open 4f shells, so it melted Y in place of Ho, and only the DFT relaxation tells the two apart. There Ho is trivalent, with its 4f electrons held in the core, so their levels are left out of the gap.", "check_against_measurements": "This method missed its check: for six elements, differences between mean shifts were 0.32 V off, where 0.25 was allowed and predicting no change gives 0.44. That supports a large change's direction, and not its size. The other quantities are unchecked. No measured shift was compared for Ho.", "limits": "There is no silicon channel, gate metal or fixed charge, and the layer was put at the interface by hand. The potentials have no explicit long-range electrostatics. PET-MAD's energies favour large dipoles more than r²SCAN's do, so it probably exaggerates differences between layers. The slab's free faces can set its gap. The melt's height is fixed by an assumed volume for each oxide, which the added thickness mostly repeats.", "note": "This is one small glass. Its step scatters from glass to glass by 0.6 to 1.2 V, depending on the layer, so only the mean of many is a prediction. A state's shares are as our DFT code divides it among the atoms, and another division would give other shares.", "caution": "Some of these results are doubtful; see the notes after them.", "zero_of_the_shifts": "The blank only adds HfO₂ to HfO₂, which should shift nothing, yet its vacuum step lies 0.26 ± 0.05 V from that of the stack with no layer, for an unknown cause. So the zero of these shifts is unsure by about that much, and those from the blank were mostly more negative than the measured ones.", "threshold_shift_of_all_cells_V": {"mean": -0.288, "standard_error": 0.065, "cells": 128, "mean_from_the_stack_with_no_layer": -0.023}, "r2SCAN": {"vacuum_step_hafnia_less_silica_eV": -0.352, "slab_gap_eV": 3.884, "highest_filled_state_shares": {"Si": 0.0, "O": 0.95, "Hf": 0.05, "Ho": 0.0}, "lowest_empty_state_shares": {"Si": 0.05, "O": 0.55, "Hf": 0.32, "Ho": 0.09}, "threshold_shift_V": -1.053, "largest_force_left_eV_per_angstrom": 0.087, "dopants": {"Ho": {"effective_coordination_number": 5.02, "oxygen_bond_angstrom": 2.233, "share_of_its_oxygens_on_Si": 0.52, "share_of_its_oxygens_on_Hf": 0.61}}, "Si_O_Si_bridges": 41, "oxygens_on_one_Si": 14, "O_O_bonds": 0}, "structure_from_the_learned_potentials": {"cell_angstrom": [10.5, 10.5, 29.0], "elements": "Si O Si O O Si Si O Si O O O O Si O Si O O O O Si O Si O O Si Si Si O O O O Si O O Si O O O Si O O O Si O Si O O O O O O O Si Si O O O O O O O Si Si Si O Si O O Si O O O Hf O O O Hf Hf O Hf O O O O O O O O O O Hf O O O Hf O O O Hf O O O O O Hf O O O Hf O Hf O Hf Hf O Hf O O O O O Hf Hf O Hf Hf O O O Hf O Hf Hf O O Hf O O O Hf O Hf Hf O O Ho Ho O O Ho Ho O O O Ho O Ho Ho Ho O O O O", "tags": "00001100011011111111101000011110101011010100110101001100111000000000110012211121221212212221111111212211222122122122121112221111221221122122211111111111111111111111", "positions_angstrom": [[4.75, 7.036, 8.56], [2.42, 5.132, 5.815], [0.911, 1.338, 6.08], [9.968, 1.146, 5.31], [8.179, 0.879, 11.932], [7.304, 5.614, 9.23], [4.015, 5.354, 6.192], [6.361, 6.863, 8.77], [9.177, 10.267, 5.744], [1.998, 8.737, 9.628], [5.54, 7.615, 12.423], [8.077, 5.046, 7.913], [5.424, 6.838, 14.955], [4.048, 1.347, 11.131], [6.615, 4.421, 10.034], [2.19, 9.225, 11.198], [1.726, 4.711, 12.694], [9.964, 5.297, 14.297], [4.65, 1.288, 9.611], [2.876, 7.953, 12.034], [1.476, 4.706, 9.258], [4.184, 5.686, 7.801], [4.215, 7.05, 11.683], [8.884, 2.545, 8.025], [4.571, 6.675, 5.404], [6.017, 2.934, 6.167], [1.333, 4.062, 6.408], [8.204, 0.154, 10.504], [10.037, 8.085, 9.45], [6.82, 7.569, 20.113], [3.254, 10.48, 11.292], [9.097, 10.41, 7.384], [2.977, 4.362, 11.712], [2.568, 8.235, 5.423], [3.293, 2.736, 11.554], [8.727, 3.839, 7.052], [0.863, 9.819, 11.834], [7.092, 1.013, 9.646], [7.56, 3.459, 5.963], [9.02, 7.781, 10.637], [10.188, 4.301, 6.415], [2.794, 4.739, 10.171], [1.618, 2.688, 5.574], [0.97, 7.788, 8.776], [1.314, 6.251, 8.826], [2.372, 2.235, 15.006], [4.386, 8.223, 7.5], [1.219, 1.648, 14.065], [6.209, 0.022, 7.419], [9.623, 0.667, 9.819], [0.701, 8.116, 7.241], [10.209, 9.089, 5.223], [0.223, 4.191, 10.091], [5.318, 2.074, 13.802], [6.171, 10.5, 5.789], [0.667, 1.459, 7.679], [8.366, 6.316, 10.288], [5.294, 1.41, 12.242], [4.251, 7.212, 10.071], [5.818, 1.536, 5.328], [7.659, 10.104, 5.213], [1.819, 3.884, 7.93], [4.148, 8.184, 5.878], [5.887, 1.155, 8.529], [1.2, 8.951, 5.937], [4.926, 4.071, 5.775], [9.696, 1.158, 8.269], [5.078, 9.391, 5.288], [1.959, 3.678, 15.672], [6.419, 7.385, 13.803], [1.77, 10.483, 5.949], [5.759, 2.565, 7.738], [1.067, 4.2, 20.079], [4.329, 2.407, 23.362], [0.328, 9.411, 21.774], [3.66, 5.292, 19.029], [4.439, 3.633, 16.979], [5.67, 9.439, 19.619], [6.995, 7.657, 22.26], [9.652, 7.935, 19.315], [4.331, 5.906, 23.361], [3.186, 0.658, 23.784], [7.127, 9.352, 18.141], [5.628, 7.656, 23.732], [9.803, 0.412, 19.328], [0.331, 5.909, 21.774], [5.579, 9.41, 21.776], [4.525, 10.486, 18.466], [0.376, 4.157, 23.729], [8.105, 2.407, 21.971], [8.107, 5.908, 21.969], [2.555, 4.235, 17.709], [1.57, 7.555, 20.065], [6.275, 6.107, 17.87], [5.925, 1.049, 14.911], [5.346, 6.03, 19.755], [9.105, 2.736, 18.75], [8.614, 2.132, 14.507], [8.435, 4.158, 23.782], [0.148, 5.997, 19.602], [5.576, 2.409, 21.775], [3.187, 7.658, 23.783], [6.78, 2.102, 17.691], [8.707, 7.559, 16.414], [0.326, 2.406, 21.771], [9.58, 2.406, 23.358], [3.184, 4.158, 23.787], [7.211, 4.4, 16.128], [5.626, 4.156, 23.731], [9.583, 9.407, 23.362], [6.942, 0.514, 20.138], [9.58, 5.906, 23.359], [0.379, 0.659, 23.731], [7.611, 3.957, 18.248], [1.744, 4.158, 22.258], [2.857, 9.408, 21.972], [0.59, 9.419, 19.634], [5.579, 5.907, 21.774], [1.768, 2.504, 18.175], [8.888, 5.537, 18.686], [1.415, 9.223, 17.809], [8.437, 0.66, 23.786], [4.331, 9.408, 23.361], [6.994, 0.658, 22.26], [4.4, 7.826, 19.344], [7.991, 0.286, 14.915], [8.205, 4.143, 14.33], [7.555, 6.194, 13.669], [2.854, 2.408, 21.973], [2.858, 5.907, 21.972], [8.044, 0.735, 18.451], [5.627, 0.659, 23.733], [1.743, 0.657, 22.257], [8.052, 7.477, 18.187], [1.171, 5.803, 17.865], [8.106, 9.408, 21.978], [1.746, 7.658, 22.258], [1.626, 0.625, 20.192], [8.437, 7.655, 23.786], [0.378, 7.659, 23.73], [6.993, 4.158, 22.258], [6.633, 4.355, 19.931], [5.318, 5.379, 16.285], [0.465, 2.239, 19.609], [3.834, 2.529, 14.254], [8.95, 0.202, 16.607], [7.032, 2.893, 11.407], [10.131, 5.22, 11.87], [6.278, 3.363, 13.521], [7.236, 8.772, 14.174], [0.8, 9.997, 15.861], [9.317, 7.637, 14.356], [0.968, 7.885, 15.103], [3.324, 5.982, 16.375], [8.002, 9.065, 10.61], [2.731, 7.45, 18.062], [8.723, 3.733, 12.345], [10.33, 0.972, 12.652], [1.618, 5.77, 14.829], [4.716, 1.421, 16.992], [2.682, 0.976, 16.001], [9.691, 10.004, 14.156], [9.726, 7.43, 12.042], [4.104, 5.474, 12.184]]}, "structure_after_r2SCAN": {"cell_angstrom": [10.5, 10.5, 29.0], "elements": "Si O Si O O Si Si O Si O O O O Si O Si O O O O Si O Si O O Si Si Si O O O O Si O O Si O O O Si O O O Si O Si O O O O O O O Si Si O O O O O O O Si Si Si O Si O O Si O O O Hf O O O Hf Hf O Hf O O O O O O O O O O Hf O O O Hf O O O Hf O O O O O Hf O O O Hf O Hf O Hf Hf O Hf O O O O O Hf Hf O Hf Hf O O O Hf O Hf Hf O O Hf O O O Hf O Hf Hf O O Ho Ho O O Ho Ho O O O Ho O Ho Ho Ho O O O O", "tags": "00001100011011111111101000011110101011010100110101001100111000000000110012211121221212212221111111212211222122122122121112221111221221122122211111111111111111111111", "positions_angstrom": [[4.75, 7.036, 8.56], [2.42, 5.132, 5.815], [0.911, 1.338, 6.08], [9.968, 1.146, 5.31], [8.111, 0.787, 11.918], [7.284, 5.588, 9.228], [4.015, 5.354, 6.192], [6.361, 6.863, 8.77], [9.177, 10.267, 5.744], [2.007, 8.739, 9.591], [5.537, 7.541, 12.444], [8.077, 5.046, 7.913], [5.441, 6.508, 14.91], [4.012, 1.33, 11.086], [6.604, 4.376, 10.015], [2.146, 9.214, 11.168], [1.692, 4.669, 12.685], [9.902, 5.044, 14.262], [4.63, 1.253, 9.573], [2.899, 7.998, 12.012], [1.454, 4.724, 9.243], [4.184, 5.686, 7.801], [4.199, 7.046, 11.683], [8.884, 2.545, 8.025], [4.571, 6.675, 5.404], [6.017, 2.934, 6.167], [1.333, 4.062, 6.408], [8.185, 0.091, 10.483], [10.042, 8.031, 9.461], [6.691, 7.087, 19.966], [3.116, 10.537, 11.232], [9.097, 10.41, 7.384], [2.957, 4.36, 11.708], [2.568, 8.235, 5.423], [3.403, 2.774, 11.537], [8.727, 3.839, 7.052], [0.766, 9.695, 11.77], [7.087, 0.984, 9.633], [7.56, 3.459, 5.963], [9.032, 7.705, 10.647], [10.188, 4.301, 6.415], [2.752, 4.739, 10.175], [1.618, 2.688, 5.574], [0.97, 7.788, 8.776], [1.347, 6.258, 8.774], [2.322, 1.991, 14.795], [4.386, 8.223, 7.5], [1.327, 1.756, 13.585], [6.209, 0.022, 7.419], [9.599, 0.65, 9.812], [0.701, 8.116, 7.241], [10.209, 9.089, 5.223], [0.18, 4.221, 10.045], [5.332, 1.845, 13.731], [6.171, 10.5, 5.789], [0.667, 1.459, 7.679], [8.347, 6.263, 10.288], [5.273, 1.248, 12.165], [4.25, 7.201, 10.068], [5.818, 1.536, 5.328], [7.659, 10.104, 5.213], [1.819, 3.884, 7.93], [4.148, 8.184, 5.878], [5.887, 1.155, 8.529], [1.2, 8.951, 5.937], [4.926, 4.071, 5.775], [9.696, 1.158, 8.269], [5.078, 9.391, 5.288], [1.884, 3.338, 15.619], [6.414, 7.145, 13.785], [1.77, 10.483, 5.949], [5.759, 2.565, 7.738], [0.991, 3.702, 19.868], [4.195, 1.899, 23.214], [0.194, 8.903, 21.625], [3.498, 4.885, 18.94], [4.336, 3.214, 16.947], [5.543, 8.967, 19.441], [6.86, 7.149, 22.111], [9.537, 7.418, 19.189], [4.197, 5.398, 23.213], [3.051, 0.15, 23.636], [7.047, 8.867, 18.013], [5.494, 7.148, 23.583], [9.669, -0.087, 19.238], [0.196, 5.401, 21.625], [5.445, 8.902, 21.627], [4.469, 10.008, 18.192], [0.242, 3.649, 23.58], [7.97, 1.899, 21.822], [7.973, 5.4, 21.82], [2.421, 3.749, 17.668], [1.447, 7.048, 19.918], [6.146, 5.657, 17.744], [5.925, 0.764, 14.783], [5.22, 5.558, 19.624], [8.968, 2.235, 18.637], [8.668, 1.874, 14.462], [8.301, 3.65, 23.633], [0.037, 5.504, 19.442], [5.442, 1.901, 21.627], [3.053, 7.15, 23.635], [6.679, 1.602, 17.484], [8.646, 7.078, 16.319], [0.191, 1.898, 21.622], [9.446, 1.898, 23.21], [3.05, 3.65, 23.638], [7.129, 3.996, 16.03], [5.492, 3.648, 23.583], [9.449, 8.898, 23.214], [6.792, 0.037, 19.996], [9.446, 5.398, 23.21], [0.244, 0.15, 23.582], [7.487, 3.465, 18.114], [1.61, 3.65, 22.109], [2.723, 8.9, 21.823], [0.452, 8.918, 19.521], [5.445, 5.399, 21.626], [1.644, 1.971, 18.012], [8.776, 5.025, 18.54], [1.338, 8.763, 17.729], [8.303, 0.151, 23.638], [4.197, 8.9, 23.212], [6.86, 0.15, 22.112], [4.272, 7.37, 19.246], [7.988, 0.013, 14.874], [8.205, 3.862, 14.295], [7.554, 5.981, 13.556], [2.72, 1.9, 21.824], [2.724, 5.398, 21.823], [7.919, 0.259, 18.356], [5.493, 0.151, 23.584], [1.609, 0.149, 22.108], [7.937, 6.982, 18.066], [1.053, 5.345, 17.672], [7.972, 8.9, 21.829], [1.611, 7.15, 22.109], [1.504, 0.122, 20.045], [8.302, 7.147, 23.637], [0.244, 7.151, 23.581], [6.859, 3.65, 22.109], [6.491, 3.86, 19.771], [5.208, 4.97, 16.148], [0.345, 1.724, 19.467], [3.886, 2.312, 14.276], [8.938, -0.211, 16.546], [6.979, 2.801, 11.355], [10.069, 5.086, 11.882], [6.277, 3.149, 13.471], [7.241, 8.522, 14.211], [0.752, 9.609, 15.865], [9.281, 7.385, 14.317], [0.899, 7.571, 15.07], [3.274, 5.618, 16.278], [8.017, 8.999, 10.593], [2.631, 6.988, 17.974], [8.696, 3.538, 12.285], [10.248, 0.814, 12.653], [1.49, 5.459, 14.89], [4.616, 1.019, 16.79], [2.497, 0.619, 15.673], [9.705, 9.779, 14.116], [9.729, 7.297, 12.041], [4.067, 5.476, 12.177]]}, "notes_on_the_results": {"known_limit": "Where our DFT code holds a lanthanide's 4f shell in the core, it uses pslibrary's PAW files with an added f projector. That projector was set by agreement with VASP, so a repeat in VASP isn't wholly independent. "}, "run_times": ["melt and quench of 2 cells with the learned potential PET-MAD, 64 runs (164 atoms): 2,412 to 5,199 s each on 4 vCPUs (AMD EPYC, Intel Xeon).", "r²SCAN relaxation in our DFT code, 128 runs (164 atoms): 117 to 1,041 s each on 16 vCPUs (AMD EPYC, Intel Xeon).", "HSE06 single point in our DFT code, 4 runs (164 atoms): 493 to 879 s each on 16 vCPUs (AMD EPYC, Intel Xeon)."]}